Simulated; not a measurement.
{"formula": "LiCl", "space_group": "Fm-3m", "property": "the electronic permittivity and Born charges in a chosen functional, on the same structure", "method": {"name": "the electrons' response, starting from the crystal as relaxed in r²SCAN", "program": "our DFT code", "settings": {"functional": "hse06"}, "run_in": "HSE06", "as_run": ["Our DFT code calculated the response to a field by perturbation theory in HSE06, on the structure from r²SCAN."], "by_quantity": ["birefringence: HSE06, on the structure from r²SCAN, of the electrons alone, at long wavelengths; in size", "electronic permittivity: HSE06, on the structure from r²SCAN", "refractive index: HSE06, on the structure from r²SCAN, of the electrons alone, at long wavelengths"], "in_general": "Perturbation theory in the chosen functional, with no U, gives the electrons' response to a uniform field, with local fields and exchange and correlation. The structure and magnetic order stay the ground state's, so a difference between functionals is the electrons' alone. Against about 20 crystals' measurements, the mean permittivity in PBEsol was typically 10% high, in r²SCAN 4% high and in HSE06 2% off, more at narrow gaps. Our DFT code, or in a repeat VASP, gives the permittivity and the Born charges, and our own scripts impose the crystal's symmetry and the charges' sum rule, and take square roots for the indices."}, "notes": ["Our DFT code calculated the response to a field by perturbation theory in HSE06, on the structure from r²SCAN."], "structure": {"cell": {"a": 5.113}, "sites": [["Li", "4a", 0, 0, 0], ["Cl", "4b", 0.5, 0.5, 0.5]], "relaxed_in": "r²SCAN", "starting_structure": "a measured one from the Crystallography Open Database"}, "values": {"electronic_permittivity_in_HSE06": 2.83, "refractive_index_in_HSE06": 1.682, "birefringence_in_HSE06": 0}, "notes_on_the_results": {"notes": ["Electronic permittivity ε∞, with the ions held: 2.83. Well below the gap and above the vibrations, the mean gives a refractive index of 1.682.", "Born charges in e, as means over directions: Li +1.19, Cl −1.19."]}, "run_times": {"this_calculation": ["Our DFT code, HSE06 single point (2 atoms, 4×4×4 k-mesh): 3 s on 16 vCPUs (Intel Xeon).", "Our DFT code, HSE06 DFPT permittivity and Born charges with their ground state (2 atoms, 4×4×4 k-mesh, 4×4×4 k-mesh for the field's response in a reduced basis, 4×4×4 k-mesh for the exact exchange in that response): 42 s on 16 vCPUs (Intel Xeon).", "Together these used 12 vCPU-minutes."]}}